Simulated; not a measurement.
{"formula": "Mg4RhPt2Au", "space_group": "R-3m", "property": "relaxed structure and formation energy", "method": {"name": "r²SCAN", "program": "our DFT code", "known_error": "On alloys and other crystals with few anions or none in our tests, it missed measured formation enthalpies by 0.05 eV per atom and volumes by 1.5% on average. Its competing phases and elements may have used any of our builds. Put on one zero, their energies agreed within 0.13 meV per atom in nine of ten, but about one magnetic run in fifty ended in another state."}, "notes": ["A learned potential took the relaxation's first steps, and DFT finished it. No distortion of lower symmetry was looked for, except any that an order of spins or orbitals brings, so the crystal may be unstable against one.", "The values with spin–orbit coupling rest on a further run, with no atom moved. All the others leave it out. In our tests on six compounds, our DFT code and VASP differed by 0.01 eV per atom on average in the coupling's effect on the formation energy.", "The hull is built from a list of measured and predicted phases of these elements, in the same method. Most of those were relaxed by a learned potential and then loosely by DFT, which in a few left the potential's cell as it was.", "In our tests the cohesive energies of 22 transition metals missed by 0.4 eV per atom on average, and a compound carries its elements' errors in proportion.", "The states at the Fermi level are averaged over about 0.1 eV.", "A label such as Mg1 counts that element's sites, in the structure's order.", "The formation energy is relative to hcp Mg, fcc Rh, fcc Pt and fcc Au.", "Our list of phases has no other structure of this formula, so none was compared."], "caution": "Some of these results are doubtful; see the notes after them.", "values": {"formation_energy_eV_per_atom": -0.72, "energy_above_hull_meV_per_atom": 32, "cohesive_energy_eV_per_atom": 4.1, "band_gap_eV": 0.0, "states_at_fermi_level_per_eV_per_atom": 0.46, "unenhanced_sommerfeld_coefficient_mJ_per_K2_per_mol_of_atoms": 1.08, "density_g_per_cm3": 10.44, "volume_Å3_per_atom": 15.66, "magnetic_order": "none", "formation_energy_with_spin_orbit_eV_per_atom": -0.702, "band_gap_with_spin_orbit_eV": 0.0, "states_at_fermi_level_with_spin_orbit_per_eV_per_atom": 0.47, "dimensions_of_bonding": 3, "is_polar": false, "nearest_neighbours_Å": {"Mg–Pt": 2.67, "Mg–Rh": 2.67, "Mg–Au": 2.75}, "neighbours": {"Mg1": "1 Rh at 2.67 Å, 4 Pt (3 at 2.71 and 1 at 2.79 Å), 3 Au at 2.75 Å and 6 Mg (3 at 3.15 and 3 at 3.22 Å)", "Mg2": "4 Pt (1 at 2.67 and 3 at 2.75 Å), 3 Rh at 2.71 Å, 1 Au at 2.78 Å and 6 Mg (3 at 3.09 and 3 at 3.15 Å)", "Rh": "8 Mg (2 at 2.67 and 6 at 2.71 Å) and 6 Pt at 3.15 Å", "Pt": "8 Mg at 2.67 to 2.79 Å, 3 Rh at 3.15 Å and 3 Au at 3.16 Å", "Au": "8 Mg (6 at 2.75 and 2 at 2.78 Å) and 6 Pt at 3.16 Å"}, "lowest_mixture_of_other_formulas": [{"formula": "Mg3RhPt2", "space_group": "P-3m1", "share_of_atoms": 0.75, "formation_energy_eV_per_atom": -0.799, "structure_is_by_analogy": true}, {"formula": "MgAu", "space_group": "Pm-3m", "share_of_atoms": 0.25, "formation_energy_eV_per_atom": -0.61, "structure_is_from": "the Materials Project"}], "energy_above_that_mixture_meV_per_atom": 32}, "structure": {"cell": {"a": 4.46, "c": 21.816}, "sites": [["Mg", "6c", 0, 0, 0.1224], ["Mg", "6c", 0, 0, 0.3727], ["Rh", "3a", 0, 0, 0], ["Pt", "6c", 0, 0, 0.2503], ["Au", "3b", 0, 0, 0.5]], "relaxed_in": "r²SCAN", "before_relaxation": {"source": "a calculated one from the Alexandria database", "space_group": "R-3m", "cell": {"a": 4.502, "c": 22.042}, "sites": [["Mg", "6c", 0, 0, 0.1224], ["Mg", "6c", 0, 0, 0.3727], ["Rh", "3a", 0, 0, 0], ["Pt", "6c", 0, 0, 0.2505], ["Au", "3b", 0, 0, 0.5]]}}, "notes_on_the_results": {"notes": ["In a separate calculation of its elastic constants at 0 K, a strain lowered the structure's energy, so it came out mechanically unstable. These values are for it undistorted.", "No lower state came from starting with parallel or opposed spins."]}, "run_times": {"relaxation_and_ground_state": ["The learned potential PET-MAD, first guess at the structure, which DFT may not use (8 atoms): 19 s on 4 vCPUs (AMD EPYC).", "Our DFT code, r²SCAN single point, 7 runs: from 8 s (8 atoms, 256 k-points, light settings) to 21 s (16 atoms, 128 k-points, spin-polarised, light settings) on 4 vCPUs (AMD EPYC), summing to 91 s.", "Our DFT code, r²SCAN single point, 2 runs (16 atoms, 128 k-points, spin-polarised, light settings): 12 to 14 s each on 16 vCPUs (AMD EPYC).", "Our DFT code, r²SCAN relaxation (8 atoms, 338 k-points, 4 steps): 18 s on 4 vCPUs (AMD EPYC).", "Our DFT code, r²SCAN single point with band energies (8 atoms, 392 k-points, bands at 180 k-points): 24 s on 4 vCPUs (AMD EPYC).", "Our DFT code, r²SCAN single point with density of states (8 atoms, 196 k-points, 1,568-point k-mesh for the density of states): 17 s on 4 vCPUs (AMD EPYC).", "Our DFT code, r²SCAN+SOC single point with density of states (8 atoms, 196 k-points, 1,568-point k-mesh for the density of states): 21 s on 16 vCPUs (AMD EPYC).", "Together these used 24 vCPU-minutes."]}}